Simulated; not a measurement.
{"material": "amorphous P₀.₈Ti₀.₂O₂.₄ on Si", "family": "amorphous insulators on silicon, germanium and other cubic channels", "design": {"channel": "Si", "host": "P", "guest": "Ti", "share": 0.2, "nitrogen": 0}, "what": "one periodic stack of amorphous P₀.₈Ti₀.₂O₂.₄ and Si(001), with two interfaces", "formula": "Ti7O100P28Si88", "method": "A stack is periodic, with two abrupt interfaces on Si(001), and has no native oxide, interlayer, hydrogen or fixed charge. The insulator has just enough extra anions to take the electrons of the faces' cut bonds. The insulator was melted and quenched between the faces by the learned potential PET-MAD, with every mass set to 25 u, under restraints that keep the channel whole, its back bonds free of anions, the anions apart and the film unpolarised. Then r²SCAN relaxed it for up to about eight steps at one k-point, with the channel's inner planes held, and lined up the two sides by the potentials at their atoms. The insulator's edges are medians over 6 cells of the glass alone, which PET-MAD quenched and r²SCAN relaxed. They are from PBE0 with 1/ε∞ of exact exchange, in one snapshot of PET-MAD's zero-point and 300 K vibrations. The channel's edges are HSE06's at r²SCAN's lattice, with the valence edge raised as spin–orbit coupling raises r²SCAN's. The code is our DFT code, but for the channel's lattice and spin–orbit shift and the glass's ε∞, which are VASP's.", "check_against_measurements": {"summary": "This method failed its check, against internal photoemission from one group on 12 channels and photoemission from seven groups on silicon. Between channels, a change in the insulator's conduction edge over the channel's valence edge was 0.68 eV off (root mean square), where 0.5 was allowed and predicting no change gives 0.70. A change of insulator was 0.69 eV off for electrons, against 0.64, and 0.87 for holes, against 0.92. Without silica, both were about twice as far off as predicting no change. Against internal photoemission, the conduction edges of insulators other than silica lay 0.5 eV too low on silicon, on average, and 0.5 eV too high on germanium. Barriers for holes were 0.7 eV too high on average, and Al₂O₃'s and HfO₂'s on silicon 0.9 to 2.3 eV too high. Nine of the alloy channels weren't compared, SiGe among them. The channel's gap, which the barrier for electrons subtracts, is unchecked, as are the density, the permittivity and the bonds.", "properties": {}}, "caveats": ["The potential feels no long-range field, and it sets where the ions near the interface end up, and so the interface's dipole. Melting eight pairs again in r²SCAN moved their mean barriers by up to 0.7 eV, and the standard errors leave that out.", "A stack has a gap if r²SCAN gives it over 0.3 eV at its one k-point. The others are averaged in, and the mean is unsound if they are the majority.", "By our own rule, a cell is partly crystallised if its cations' strongest Bragg peak is over half a perfect crystal's. Glassy ones have 0.15 to 0.4 of it, and some lie between.", "The hybrid's gaps of these glasses can miss those of real films by about 2 eV either way. Silica's is 9.9 eV against a measured 8.9 (Afanas'ev and Stesmans, 2000)."], "this_stack": {"electron_barrier_ev": null, "hole_barrier_ev": null, "r2scan_gap_at_one_k_point_ev": 0.205}, "mean_of_all_stacks": {"electron_barrier_ev": null, "hole_barrier_ev": null, "percent_with_a_gap": 0.0}, "partly_crystallised": false, "strongest_bragg_peak_of_the_cations": 0.234, "mean_atom_of_the_channel_faces": {"bonds_to_insulator_anions": 2.125, "bonds_to_insulator_cations": 0.0, "bonds_along_the_face": 0.0, "share_with_under_four_bonds": 0.0}, "largest_force_left_ev_angstrom": 0.295, "quench_ps": 14.4, "structure_from_learned_potential": {"lattice_angstrom": [[10.88, 0.0, 0.0], [0.0, 10.88, 0.0], [0.0, 0.0, 33.104]], "sites_fractional": [["Si", 0.9598, 0.9856, 0.4116], ["Si", 0.2869, 0.2742, 0.4119], ["Si", 0.981, 0.4718, 0.4119], ["Si", 0.2438, 0.7438, 0.4203], ["Si", 0.5138, 0.0055, 0.4022], ["Si", 0.7709, 0.2699, 0.4095], ["Si", 0.4762, 0.4922, 0.4123], ["Si", 0.7688, 0.7688, 0.4082], ["Si", 0.132, 0.3729, 0.3724], ["Si", 0.3858, 0.138, 0.367], ["Si", 0.1249, 0.88, 0.3774], ["Si", 0.3705, 0.6341, 0.3723], ["Si", 0.6237, 0.3833, 0.3728], ["Si", 0.8681, 0.1247, 0.3674], ["Si", 0.6289, 0.8683, 0.3653], ["Si", 0.8814, 0.6232, 0.3714], ["Si", 0.0035, 0.2501, 0.3297], ["Si", 0.2502, 0.0024, 0.3318], ["Si", 0.006, 0.7535, 0.3312], ["Si", 0.2496, 0.5031, 0.3303], ["Si", 0.5086, 0.2598, 0.3274], ["Si", 0.749, 0.9994, 0.3265], ["Si", 0.4966, 0.7468, 0.3282], ["Si", 0.751, 0.5034, 0.3299], ["Si", 0.125, 0.125, 0.2876], ["Si", 0.375, 0.375, 0.2876], ["Si", 0.125, 0.625, 0.2876], ["Si", 0.375, 0.875, 0.2876], ["Si", 0.625, 0.125, 0.2876], ["Si", 0.875, 0.375, 0.2876], ["Si", 0.625, 0.625, 0.2876], ["Si", 0.875, 0.875, 0.2876], ["Si", 0.0, 0.0, 0.2465], ["Si", 0.25, 0.25, 0.2465], ["Si", 0.0, 0.5, 0.2465], ["Si", 0.25, 0.75, 0.2465], ["Si", 0.5, 0.0, 0.2465], ["Si", 0.75, 0.25, 0.2465], ["Si", 0.5, 0.5, 0.2465], ["Si", 0.75, 0.75, 0.2465], ["Si", 0.125, 0.375, 0.2054], ["Si", 0.375, 0.125, 0.2054], ["Si", 0.125, 0.875, 0.2054], ["Si", 0.375, 0.625, 0.2054], ["Si", 0.625, 0.375, 0.2054], ["Si", 0.875, 0.125, 0.2054], ["Si", 0.625, 0.875, 0.2054], ["Si", 0.875, 0.625, 0.2054], ["Si", 0.0, 0.25, 0.1643], ["Si", 0.25, 0.0, 0.1643], ["Si", 0.0, 0.75, 0.1643], ["Si", 0.25, 0.5, 0.1643], ["Si", 0.5, 0.25, 0.1643], ["Si", 0.75, 0.0, 0.1643], ["Si", 0.5, 0.75, 0.1643], ["Si", 0.75, 0.5, 0.1643], ["Si", 0.125, 0.125, 0.1232], ["Si", 0.375, 0.375, 0.1232], ["Si", 0.125, 0.625, 0.1232], ["Si", 0.375, 0.875, 0.1232], ["Si", 0.625, 0.125, 0.1232], ["Si", 0.875, 0.375, 0.1232], ["Si", 0.625, 0.625, 0.1232], ["Si", 0.875, 0.875, 0.1232], ["Si", 0.0017, 0.0031, 0.0822], ["Si", 0.2511, 0.2508, 0.0806], ["Si", 0.9991, 0.503, 0.0817], ["Si", 0.2516, 0.7496, 0.0827], ["Si", 0.4999, 0.0067, 0.0827], ["Si", 0.748, 0.2495, 0.0812], ["Si", 0.5, 0.4993, 0.0796], ["Si", 0.75, 0.7486, 0.0816], ["Si", 0.129, 0.3832, 0.0399], ["Si", 0.3902, 0.1393, 0.0403], ["Si", 0.1312, 0.8798, 0.0428], ["Si", 0.3753, 0.6307, 0.0392], ["Si", 0.6274, 0.3732, 0.038], ["Si", 0.877, 0.1266, 0.0404], ["Si", 0.6304, 0.8853, 0.043], ["Si", 0.8827, 0.634, 0.0394], ["Si", 0.9801, 0.2777, 0.0018], ["Si", 0.2842, 0.9846, 0.0054], ["Si", 0.0114, 0.7675, 0.9963], ["Si", 0.2152, 0.5435, 0.9986], ["Si", 0.5238, 0.2575, 0.9836], ["Si", 0.7849, 0.9715, 0.9999], ["Si", 0.4875, 0.7833, 0.0029], ["Si", 0.7801, 0.4853, 0.9992], ["O", 0.6201, 0.5524, 0.7617], ["O", 0.9877, 0.8029, 0.6056], ["O", 0.329, 0.9601, 0.7554], ["O", 0.0684, 0.1926, 0.5087], ["P", 0.4177, 0.2551, 0.7435], ["O", 0.5536, 0.3825, 0.8142], ["O", 0.6643, 0.0824, 0.5076], ["O", 0.8822, 0.3798, 0.9855], ["O", 0.2104, 0.0476, 0.9652], ["O", 0.0631, 0.8026, 0.9478], ["P", 0.8304, 0.8556, 0.7179], ["O", 0.8868, 0.5496, 0.5419], ["O", 0.8756, 0.9675, 0.6936], ["O", 0.738, 0.2273, 0.4557], ["P", 0.6387, 0.2965, 0.9046], ["O", 0.3709, 0.3929, 0.4251], ["P", 0.6625, 0.7395, 0.5493], ["O", 0.7715, 0.2458, 0.6395], ["P", 0.1155, 0.1097, 0.9384], ["O", 0.1151, 0.612, 0.5879], ["O", 0.8908, 0.871, 0.9916], ["O", 0.741, 0.0301, 0.956], ["P", 0.0235, 0.6799, 0.6173], ["O", 0.2199, 0.3619, 0.8308], ["O", 0.5329, 0.1105, 0.9683], ["P", 0.8121, 0.2988, 0.5992], ["O", 0.3396, 0.4848, 0.8714], ["P", 0.2444, 0.1134, 0.8629], ["O", 0.9156, 0.7445, 0.7038], ["O", 0.8881, 0.3577, 0.4142], ["O", 0.5237, 0.5713, 0.4529], ["O", 0.6312, 0.6425, 0.516], ["P", 0.251, 0.8507, 0.8667], ["O", 0.7029, 0.8181, 0.6918], ["O", 0.3699, 0.2416, 0.7853], ["O", 0.5136, 0.5494, 0.9394], ["O", 0.514, 0.8341, 0.4863], ["O", 0.7439, 0.8441, 0.539], ["O", 0.7736, 0.2202, 0.5637], ["O", 0.3303, 0.618, 0.5565], ["O", 0.2021, 0.4181, 0.5666], ["P", 0.3897, 0.0078, 0.7157], ["O", 0.4862, 0.8723, 0.8055], ["O", 0.3067, 0.2323, 0.5384], ["O", 0.1053, 0.6416, 0.9961], ["Ti", 0.0753, 0.2714, 0.6364], ["O", 0.5496, 0.855, 0.6381], ["O", 0.6014, 1.0, 0.5811], ["O", 0.0428, 0.2073, 0.961], ["O", 0.2878, 0.9847, 0.8824], ["P", 0.3668, 0.8507, 0.7875], ["O", 0.3789, 0.8798, 0.9881], ["P", 0.0734, 0.6176, 0.4763], ["O", 0.9087, 0.5841, 0.6184], ["O", 0.0784, 0.6567, 0.6605], ["O", 0.6149, 0.0555, 0.4348], ["O", 0.8836, 0.8431, 0.8982], ["P", 0.6214, 0.154, 0.4707], ["O", 0.1061, 0.8476, 0.8748], ["O", 0.2528, 0.8615, 0.8191], ["O", 0.9522, 0.327, 0.6006], ["O", 0.8315, 0.0195, 0.6054], ["O", 0.2906, 0.7951, 0.4651], ["O", 0.637, 0.1479, 0.9006], ["P", 0.3992, 0.8886, 0.4724], ["P", 0.6555, 0.5974, 0.4705], ["P", 0.0135, 0.0662, 0.4991], ["P", 0.8248, 0.5536, 0.5806], ["O", 0.1551, 0.1, 0.8308], ["O", 0.0005, 0.5041, 0.4604], ["P", 0.5328, 0.462, 0.7757], ["O", 0.404, 0.9325, 0.4262], ["O", 0.409, 0.3453, 0.5973], ["O", 0.3641, 0.1843, 0.8602], ["O", 0.468, 0.1286, 0.7286], ["O", 0.026, 0.0153, 0.9204], ["P", 0.2274, 0.4095, 0.7102], ["O", 0.4014, 0.3217, 0.9661], ["O", 0.315, 0.0316, 0.6806], ["O", 0.9055, 0.0285, 0.5248], ["O", 0.1292, 0.9859, 0.5018], ["O", 0.1977, 0.5849, 0.8169], ["P", 0.0643, 0.7445, 0.7012], ["P", 0.6318, 0.6409, 0.9346], ["P", 0.2111, 0.5592, 0.5564], ["O", 0.1196, 0.8646, 0.6959], ["O", 0.3941, 0.4933, 0.7832], ["O", 0.5069, 0.3395, 0.8911], ["P", 0.5059, 0.9054, 0.5933], ["O", 0.8617, 0.8772, 0.4219], ["O", 0.7326, 0.5609, 0.9596], ["O", 0.5866, 0.7351, 0.9698], ["O", 0.2427, 0.1946, 0.4502], ["O", 0.5028, 0.9137, 0.7094], ["O", 0.5225, 0.3495, 0.7398], ["Ti", 0.3934, 0.4485, 0.9271], ["O", 0.6361, 0.3113, 0.9524], ["O", 0.162, 0.4226, 0.7503], ["O", 0.262, 0.5105, 0.9538], ["O", 0.718, 0.6537, 0.5838], ["O", 0.2049, 0.2265, 0.6048], ["O", 0.1439, 0.3794, 0.6741], ["O", 0.8071, 0.8682, 0.7606], ["O", 0.3158, 0.2892, 0.7117], ["O", 0.5577, 0.9348, 0.918], ["Ti", 0.2445, 0.5868, 0.7627], ["O", 0.659, 0.0379, 0.6696], ["Ti", 0.7554, 0.0358, 0.5541], ["O", 0.5393, 0.7793, 0.569], ["P", 0.199, 0.4881, 0.852], ["O", 0.7028, 0.7157, 0.4492], ["O", 0.1674, 0.6245, 0.439], ["O", 0.3207, 0.7536, 0.8857], ["P", 0.009, 0.8652, 0.9101], ["O", 0.1824, 0.1771, 0.9039], ["O", 0.9722, 0.0652, 0.4535], ["O", 0.1047, 0.5041, 0.8827], ["O", 0.1073, 0.6621, 0.7355], ["O", 0.7434, 0.3525, 0.8849], ["P", 0.6131, 0.0456, 0.9338], ["P", 0.6071, 0.9125, 0.6767], ["O", 0.3035, 0.5257, 0.7063], ["Ti", 0.396, 0.3408, 0.8357], ["O", 0.5087, 0.2272, 0.4729], ["P", 0.2958, 0.3046, 0.5784], ["O", 0.9943, 0.1524, 0.6581], ["O", 0.1456, 0.5608, 0.5133], ["O", 0.3764, 0.9334, 0.5913], ["O", 0.358, 0.0014, 0.4962], ["O", 0.3372, 0.7343, 0.7636], ["Ti", 0.2411, 0.1288, 0.5005], ["O", 0.7536, 0.4336, 0.5947], ["Ti", 0.8357, 0.0813, 0.6538], ["O", 0.0086, 0.7324, 0.4835], ["O", 0.7357, 0.4912, 0.4675]]}, "structure_after_r2scan": {"lattice_angstrom": [[10.88, 0.0, 0.0], [0.0, 10.88, 0.0], [0.0, 0.0, 33.104]], "sites_fractional": [["Si", 0.9562, 0.9793, 0.4116], ["Si", 0.2792, 0.2698, 0.4105], ["Si", 0.9764, 0.4633, 0.4106], ["Si", 0.2383, 0.7357, 0.4191], ["Si", 0.5125, 0.9962, 0.4008], ["Si", 0.7671, 0.2636, 0.4094], ["Si", 0.4707, 0.4828, 0.4102], ["Si", 0.7641, 0.7677, 0.4063], ["Si", 0.1288, 0.371, 0.3708], ["Si", 0.3801, 0.1298, 0.3681], ["Si", 0.122, 0.8754, 0.3777], ["Si", 0.3681, 0.63, 0.3718], ["Si", 0.6215, 0.377, 0.3724], ["Si", 0.8665, 0.1201, 0.3677], ["Si", 0.6298, 0.8677, 0.3624], ["Si", 0.8776, 0.6185, 0.372], ["Si", 0.0005, 0.2471, 0.3291], ["Si", 0.2466, 0.998, 0.3313], ["Si", 0.0023, 0.7498, 0.3313], ["Si", 0.2481, 0.5008, 0.3293], ["Si", 0.5042, 0.2537, 0.3279], ["Si", 0.75, 0.9996, 0.3252], ["Si", 0.4944, 0.744, 0.3275], ["Si", 0.7481, 0.5, 0.3298], ["Si", 0.125, 0.125, 0.2876], ["Si", 0.375, 0.375, 0.2876], ["Si", 0.125, 0.625, 0.2876], ["Si", 0.375, 0.875, 0.2876], ["Si", 0.625, 0.125, 0.2876], ["Si", 0.875, 0.375, 0.2876], ["Si", 0.625, 0.625, 0.2876], ["Si", 0.875, 0.875, 0.2876], ["Si", 0.0, 0.0, 0.2465], ["Si", 0.25, 0.25, 0.2465], ["Si", 0.0, 0.5, 0.2465], ["Si", 0.25, 0.75, 0.2465], ["Si", 0.5, 0.0, 0.2465], ["Si", 0.75, 0.25, 0.2465], ["Si", 0.5, 0.5, 0.2465], ["Si", 0.75, 0.75, 0.2465], ["Si", 0.125, 0.375, 0.2054], ["Si", 0.375, 0.125, 0.2054], ["Si", 0.125, 0.875, 0.2054], ["Si", 0.375, 0.625, 0.2054], ["Si", 0.625, 0.375, 0.2054], ["Si", 0.875, 0.125, 0.2054], ["Si", 0.625, 0.875, 0.2054], ["Si", 0.875, 0.625, 0.2054], ["Si", 0.0, 0.25, 0.1643], ["Si", 0.25, 0.0, 0.1643], ["Si", 0.0, 0.75, 0.1643], ["Si", 0.25, 0.5, 0.1643], ["Si", 0.5, 0.25, 0.1643], ["Si", 0.75, 0.0, 0.1643], ["Si", 0.5, 0.75, 0.1643], ["Si", 0.75, 0.5, 0.1643], ["Si", 0.125, 0.125, 0.1232], ["Si", 0.375, 0.375, 0.1232], ["Si", 0.125, 0.625, 0.1232], ["Si", 0.375, 0.875, 0.1232], ["Si", 0.625, 0.125, 0.1232], ["Si", 0.875, 0.375, 0.1232], ["Si", 0.625, 0.625, 0.1232], ["Si", 0.875, 0.875, 0.1232], ["Si", 0.0007, 0.0037, 0.0827], ["Si", 0.2462, 0.2563, 0.0804], ["Si", 0.0008, 0.5009, 0.0807], ["Si", 0.2507, 0.7488, 0.0837], ["Si", 0.5049, 0.0004, 0.0829], ["Si", 0.7474, 0.2492, 0.081], ["Si", 0.5003, 0.4976, 0.0798], ["Si", 0.7491, 0.7475, 0.0811], ["Si", 0.1281, 0.3814, 0.0364], ["Si", 0.3591, 0.1075, 0.0467], ["Si", 0.1227, 0.8723, 0.0446], ["Si", 0.3719, 0.6275, 0.0415], ["Si", 0.6265, 0.3719, 0.037], ["Si", 0.8765, 0.1258, 0.041], ["Si", 0.6266, 0.8787, 0.0409], ["Si", 0.8787, 0.6288, 0.0388], ["Si", 0.9774, 0.2718, 0.0006], ["Si", 0.2681, 0.9662, 0.0039], ["Si", 0.005, 0.758, 0.9971], ["Si", 0.2212, 0.5439, 0.9979], ["Si", 0.5414, 0.2743, 0.9789], ["Si", 0.785, 0.9709, 0.0021], ["Si", 0.4778, 0.7741, 0.0034], ["Si", 0.7785, 0.4816, 0.9984], ["O", 0.5804, 0.5186, 0.7539], ["O", 0.963, 0.7702, 0.6055], ["O", 0.3103, 0.9176, 0.7535], ["O", 0.0617, 0.1751, 0.5114], ["P", 0.3887, 0.2119, 0.7408], ["O", 0.5302, 0.3491, 0.8085], ["O", 0.6633, 0.0601, 0.5041], ["O", 0.8782, 0.3735, 0.9849], ["O", 0.1956, 0.0334, 0.9654], ["O", 0.0454, 0.7851, 0.9469], ["P", 0.8045, 0.8068, 0.7121], ["O", 0.8791, 0.4942, 0.5372], ["O", 0.8531, 0.9242, 0.692], ["O", 0.7347, 0.2228, 0.4563], ["P", 0.6234, 0.265, 0.8968], ["O", 0.3678, 0.3837, 0.4248], ["P", 0.6652, 0.7081, 0.5471], ["O", 0.7607, 0.2087, 0.6395], ["P", 0.1013, 0.094, 0.9374], ["O", 0.114, 0.6059, 0.5826], ["O", 0.8883, 0.8691, 0.9927], ["O", 0.7362, 0.0348, 0.959], ["P", 0.0144, 0.6501, 0.6136], ["O", 0.2013, 0.3218, 0.8297], ["O", 0.5321, 0.1213, 0.9756], ["P", 0.7979, 0.2606, 0.5986], ["O", 0.3202, 0.4529, 0.8677], ["P", 0.2272, 0.0825, 0.8612], ["O", 0.8914, 0.6988, 0.696], ["O", 0.8897, 0.3443, 0.4133], ["O", 0.5197, 0.5578, 0.4515], ["O", 0.6376, 0.6185, 0.5116], ["P", 0.2202, 0.8199, 0.8646], ["O", 0.6802, 0.7765, 0.6838], ["O", 0.3477, 0.1995, 0.7833], ["O", 0.5241, 0.5385, 0.9221], ["O", 0.4991, 0.8214, 0.4944], ["O", 0.7422, 0.8167, 0.5375], ["O", 0.7522, 0.1857, 0.5635], ["O", 0.334, 0.5863, 0.5565], ["O", 0.1911, 0.399, 0.5693], ["P", 0.3693, 0.9621, 0.7131], ["O", 0.4537, 0.8133, 0.8043], ["O", 0.3021, 0.2232, 0.5364], ["O", 0.1079, 0.6383, 0.9963], ["Ti", 0.0609, 0.2221, 0.6326], ["O", 0.5154, 0.8277, 0.6345], ["O", 0.5877, 0.9634, 0.5769], ["O", 0.0317, 0.1961, 0.9589], ["O", 0.2657, 0.9513, 0.8803], ["P", 0.334, 0.8048, 0.7854], ["O", 0.3622, 0.8624, 0.9877], ["P", 0.0735, 0.599, 0.4764], ["O", 0.9133, 0.5409, 0.6127], ["O", 0.0709, 0.6249, 0.6565], ["O", 0.6119, 0.0549, 0.4322], ["O", 0.8579, 0.834, 0.9009], ["P", 0.6198, 0.1452, 0.47], ["O", 0.0758, 0.8256, 0.8735], ["O", 0.2207, 0.8279, 0.8167], ["O", 0.9392, 0.2807, 0.598], ["O", 0.8146, 0.9831, 0.6032], ["O", 0.2863, 0.7854, 0.464], ["O", 0.6043, 0.117, 0.9028], ["P", 0.3967, 0.8755, 0.4723], ["P", 0.6534, 0.5923, 0.4644], ["P", 0.0081, 0.05, 0.4993], ["P", 0.8231, 0.5107, 0.5764], ["O", 0.1343, 0.0717, 0.8302], ["O", 0.0028, 0.4864, 0.4593], ["P", 0.5, 0.4249, 0.7698], ["O", 0.4247, 0.8999, 0.4257], ["O", 0.396, 0.3207, 0.6], ["O", 0.3503, 0.1476, 0.8576], ["O", 0.4416, 0.087, 0.7256], ["O", 0.0115, 0.9985, 0.9206], ["P", 0.1931, 0.3613, 0.7091], ["O", 0.4121, 0.3318, 0.9651], ["O", 0.2936, 0.9795, 0.6778], ["O", 0.9016, 0.0061, 0.5248], ["O", 0.1251, 0.9719, 0.4995], ["O", 0.165, 0.5418, 0.8154], ["P", 0.0401, 0.7004, 0.6986], ["P", 0.6313, 0.6377, 0.9336], ["P", 0.2111, 0.5365, 0.555], ["O", 0.0945, 0.8219, 0.6997], ["O", 0.3621, 0.4517, 0.7801], ["O", 0.4912, 0.3126, 0.8865], ["P", 0.4917, 0.8668, 0.5868], ["O", 0.8593, 0.8704, 0.4232], ["O", 0.7281, 0.5475, 0.9572], ["O", 0.5607, 0.6902, 0.9733], ["O", 0.2285, 0.196, 0.4497], ["O", 0.4869, 0.8743, 0.7073], ["O", 0.4897, 0.3101, 0.7351], ["Ti", 0.3909, 0.4462, 0.9223], ["O", 0.6428, 0.304, 0.9428], ["O", 0.1296, 0.3733, 0.7495], ["O", 0.2755, 0.5214, 0.9527], ["O", 0.7255, 0.6192, 0.5797], ["O", 0.1963, 0.1952, 0.6014], ["O", 0.1093, 0.3312, 0.6733], ["O", 0.7774, 0.8066, 0.7547], ["O", 0.2825, 0.2414, 0.7102], ["O", 0.5431, 0.9183, 0.9371], ["Ti", 0.2088, 0.5408, 0.7611], ["O", 0.6392, 0.0006, 0.6662], ["Ti", 0.7435, 0.0041, 0.5509], ["O", 0.5433, 0.7375, 0.5689], ["P", 0.1773, 0.4467, 0.851], ["O", 0.683, 0.7205, 0.446], ["O", 0.1617, 0.6169, 0.4382], ["O", 0.2854, 0.7195, 0.8835], ["P", 0.986, 0.8499, 0.9105], ["O", 0.1737, 0.1526, 0.9027], ["O", 0.966, 0.0599, 0.4538], ["O", 0.0874, 0.4578, 0.8833], ["O", 0.0717, 0.6091, 0.7319], ["O", 0.7243, 0.2937, 0.87], ["P", 0.6006, 0.0376, 0.9423], ["P", 0.5844, 0.8762, 0.6719], ["O", 0.269, 0.4768, 0.7048], ["Ti", 0.3781, 0.3047, 0.8332], ["O", 0.5078, 0.2176, 0.4757], ["P", 0.2863, 0.2839, 0.5782], ["O", 0.9853, 0.0988, 0.6534], ["O", 0.1523, 0.5345, 0.5111], ["O", 0.3627, 0.8874, 0.5793], ["O", 0.3523, 0.9991, 0.4888], ["O", 0.2944, 0.6927, 0.761], ["Ti", 0.2339, 0.1208, 0.4981], ["O", 0.7469, 0.3986, 0.5946], ["Ti", 0.8202, 0.0403, 0.6517], ["O", 0.0057, 0.7083, 0.4882], ["O", 0.7433, 0.4975, 0.4546]]}, "definitions": "The barrier for holes is the channel's valence edge less the insulator's, and that for electrons is the insulator's conduction edge less the channel's. By our own rule, the glass's valence edge passes over one filled level for every 20 anions, which in oxides usually puts it 0.2 to 0.7 eV under the highest, and with nitrogen can put it further. Its conduction edge passes over up to as many empty levels that are spread over fewer than ten atoms.", "notes_on_the_results": {"why_null": "Most of this design's stacks have no gap, so charge can cross their interfaces and pin the line-up. The mean barriers are left null, as are those of each stack with no gap."}, "run_times": ["r²SCAN and HSE06 on the channel's crystal in our DFT code (8 atoms): 26 s on 16 vCPUs (Intel Xeon).", "melt, quench and vibrations of the glass with PET-MAD, 6 runs (102 atoms): 965 to 1,821 s each on 4 vCPUs (AMD EPYC, Intel Xeon).", "r²SCAN relaxation of the glass in our DFT code, 6 runs (102 atoms): 288 to 1,166 s each on 16 vCPUs (AMD EPYC, Intel Xeon).", "levels of the glass in our DFT code, once with HSE06 and twice with dielectric-dependent PBE0, 6 runs (102 atoms): 188 to 646 s each on 16 vCPUs (AMD EPYC, Intel Xeon).", "melt and quench of the insulator on the channel with PET-MAD, 10 runs (223 atoms): 988 to 1,651 s each on 16 vCPUs (AMD EPYC).", "r²SCAN relaxation of the stack in our DFT code, 10 runs (223 atoms): 173 to 379 s each on 16 vCPUs (AMD EPYC, Intel Xeon)."]}